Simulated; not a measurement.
{"formula": "CaF2", "space_group": "Fm-3m", "property": "sound speeds, the Debye temperature, and rough estimates of the thermal conductivity", "method": {"name": "Christoffel's equation for sound, starting from the crystal as relaxed in PBE+D3", "program": "dft", "run_in": "PBE+D3", "by_quantity": ["Debye temperature, longitudinal speed of sound, transverse speed of sound: PBE+D3, from the elastic constants"], "in_general": "The elastic constants, from strained cells in the ground state's own method, give the speeds and the Debye temperature. Cahill's model gives the conductivity of a glass, and Slack's formula a rough one for the crystal, with no scattering calculated and the anharmonicity guessed from Poisson's ratio. In our test on 51 measured crystals, with r²SCAN's elastic constants, Slack's was typically off by a factor of 2.6, either way. The ground state's own program gives the stresses. Our own scripts fit the elastic constants to them, and apply the published formulas."}, "structure": {"cell": {"a": 5.469}, "sites": [["Ca", "4a", 0, 0, 0], ["F", "8c", 0.25, 0.25, 0.25]], "relaxed_in": "PBE+D3", "starting_structure": "a measured one from the Crystallography Open Database"}, "values": {"longitudinal_sound_speed_of_a_polycrystal_in_km/s": 6.52, "shear_sound_speed_of_a_polycrystal_in_km/s": 3.55, "Debye_mean_of_the_sound_speeds_in_km/s": 3.92, "highest_sound_speed_in_any_direction_in_km/s": 7.1, "lowest_sound_speed_in_any_direction_in_km/s": 3.11, "acoustic_impedance_of_a_polycrystal_in_MRayl": 20.7, "Debye_temperature_from_the_elastic_constants_in_K": 488, "least_lattice_thermal_conductivity_at_300_K_by_Cahill's_model_in_W/(m_K)": 1.11, "lattice_thermal_conductivity_at_300_K_by_Slack's_formula_in_W/(m_K)": 12.3}, "notes_on_the_results": {"notes": ["Sound, from the elastic constants by the DFT code's PBE+D3: in a polycrystal 6.52 km/s lengthwise and 3.55 in shear, from a bulk modulus of 81.8 GPa, a shear modulus of 39.8 GPa and a density of 3.17 g/cm³. Its acoustic impedance is 20.7 MRayl.", "The three waves' speeds in km/s are 7.10, 3.11 and 3.11 along a. Over all directions they range from 3.11 to 7.10.", "Debye temperature: 488 K, from a mean speed of 3.92 km/s, which is over the single crystal's directions and weights the slowest waves most.", "Cahill's model gives 1.11 W/(m K) at 300 K for the conductivity that its lattice would have as a glass, which is roughly the least that it could have.", "Slack's formula gives 12 W/(m K) at 300 K, for 3 atoms in the primitive cell and a Grüneisen parameter of 1.72, which is only guessed from Poisson's ratio, 0.29. No scattering of phonons was calculated."]}, "run_times": {"this_calculation": ["PBE+D3 relaxation in a fixed cell for the elastic constants, 2 runs (3 atoms, 432 k-points, 3 steps): 2 s each on 4 vCPUs (Intel Xeon)."]}}